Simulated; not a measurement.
{"formula": "Na2In2SiS6", "space_group": "Cc", "property": "relaxed structure and ground state", "method": {"name": "rVV10", "program": "VASP 6.6.1", "in_general": "The crystal is relaxed with density functional theory in VASP, a plane-wave PAW code, using rVV10, a nonlocal van der Waals functional, with spin. DFT starts from a learned potential's guess (PET-MAD or PET-OMat) where that lies near the starting structure, and from the starting structure too where the guess goes far. A few collinear magnetic orders are tried wherever a moment survives, and the relaxation keeps the starting symmetry unless such an order lowers it. All this is at 0 K, for perfectly ordered crystals, without zero-point energy, spin–orbit coupling or a Hubbard U. VASP gives the energies, forces and stresses, and our own optimiser moves the atoms and the cell, with the stress corrected for the finite cutoff."}, "values": {"volume_Å3_per_atom": 25.04, "density_g_per_cm3": 2.99, "formation_energy_eV_per_atom": -0.877, "band_gap_eV": 1.98, "least_direct_gap_eV": 1.98, "magnetic_order": "none"}, "structure": {"cell": {"a": 12.191, "b": 7.738, "c": 12.362, "beta": 109.1}, "sites": [["Na", "4a", 0, 0.0764, 0], ["Na", "4a", 0.2165, 0.3037, 0.6698], ["In", "4a", 0.0368, 0.4141, 0.3123], ["In", "4a", 0.3486, 0.0611, 0.0064], ["Si", "4a", 0.2905, 0.226, 0.2531], ["S", "4a", 0.0177, 0.2746, 0.4858], ["S", "4a", 0.2134, 0.0041, 0.3047], ["S", "4a", 0.2154, 0.2563, 0.0709], ["S", "4a", 0.2511, 0.4511, 0.3382], ["S", "4a", 0.4118, 0.2063, 0.6251], ["S", "4a", 0.4766, 0.2309, 0.3003]], "relaxed_in": "rVV10", "starting_structure": "a measured one from the Crystallography Open Database", "before_relaxation": {"space_group": "Cc", "cell": {"a": 11.983, "b": 7.786, "c": 12.126, "beta": 108.15}, "sites": [["Na", "4a", 0, 0.0696, 0], ["Na", "4a", 0.2175, 0.3169, 0.661], ["In", "4a", 0.0348, 0.4168, 0.3085], ["In", "4a", 0.3516, 0.0585, 0.0054], ["Si", "4a", 0.2909, 0.22, 0.2539], ["S", "4a", 0.0159, 0.2791, 0.4813], ["S", "4a", 0.216, 0.0031, 0.3085], ["S", "4a", 0.2194, 0.2454, 0.0715], ["S", "4a", 0.2478, 0.4441, 0.3333], ["S", "4a", 0.4147, 0.1982, 0.623], ["S", "4a", 0.4765, 0.2237, 0.3024]]}}, "measured": ["Measured at an unlisted temperature: a = 11.983 Å, b = 7.786 Å, c = 12.126 Å and β = 108.15° (Yohannan and Vidyasagar, Journal of Solid State Chemistry, 2016; COD 1561502). The relaxed volume is 2.5% larger. In the measured cell, the relaxed fractional coordinates put every atom within 0.14 Å of its measured place."], "notes_on_the_results": {"notes": ["Relaxed Na₂In₂SiS₆: space group Cc, 22 atoms in the primitive cell, 25.04 Å³ per atom, 2.99 g/cm³", "Neighbours: Na1 has 5 S at 2.73 to 3.05 Å [distorted NaS₅ trigonal bipyramid]. Na2 has 4 S at 2.72 to 2.91 Å [NaS₄, with angles of 94 to 124°]. In1 and In2 have 4 S at 2.48 to 2.55 Å [InS₄ tetrahedron, angles 99 to 117°]. Si has 4 S (3 at 2.15 and 1 at 2.17 Å) [SiS₄ tetrahedron, angles 104 to 117°]. S1 and S5 have 2 In at 2.48 to 2.51 Å and 2 Na at 2.72 to 2.74 Å. S2, S3 and S6 have 1 Si at 2.15 Å, 1 In at 2.53 to 2.55 Å and 1 Na at 2.82 to 2.91 Å. S4 has 1 Si at 2.17 Å, 1 In at 2.54 Å and 2 Na at 2.75 and 3.05 Å. The shortest In–Si distance is 3.58 Å, Na–Si 3.62 Å, In–In 3.83 Å and Na–In 3.90 Å.", "DFT ends in this structure both from the starting structure and from a learned potential's guess.", "Formation energy: −0.877 eV per atom, from bcc Na (space group Im-3m), fcc In (space group Fm-3m, not its usual form), Si (space group Fd-3m) and orthorhombic S₈ (space group Fddd).", "Magnetism: no moments survive from a start with parallel spins.", "Band gap (rVV10): 1.98 eV, direct, at Γ."]}, "run_times": {"this_calculation": ["The learned potential PET-MAD, first guess at the structure, which DFT may not use (22 atoms): 13 s on 4 vCPUs (AMD EPYC).", "VASP, rVV10 single point, 3 runs (22 atoms): from 1.8 min (48 k-points) to 3.2 min (15 k-points, spin-polarised, light settings) on 32 vCPUs, summing to 7.4 min.", "The learned potential PET-OMat, finite-difference Hessian to precondition DFT's relaxation, 2 runs (22 atoms): 13 to 14 s each on 4 vCPUs (AMD EPYC).", "VASP, rVV10 relaxation, 2 runs (22 atoms, 5 steps): 4.3 min (9 k-points) and 9.2 min (15 k-points) on 32 vCPUs (Intel Xeon).", "VASP, rVV10 single point with band energies (22 atoms, 24 k-points, bands at 57 k-points): 3.9 min on 32 vCPUs (Intel Xeon).", "Together these used 13 vCPU-hours."]}}